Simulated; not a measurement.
{"formula": "ScInIrO6", "space_group": "P-31c", "property": "refractive index and optical absorption", "method": {"name": "r²SCAN by independent particles, moved to HSE06's gap, without excitons, local fields, phonons or spin–orbit coupling", "program": "dft", "known_error": "We have no test on magnets, and in our tests on 54 other crystals with direct gaps over 1.2 eV, it missed the refractive index measured below the gap by 3% on average."}, "notes": ["Spin–orbit coupling, which is left out, may change the gap and this spectrum.", "The onsets share the error of HSE06's gap. In our one test on a magnet of a 4d or 5d metal HSE06's gap was about 2 eV wider than the measured one, and in 44 magnetic insulators of 3d metals it missed by 0.7 eV on average.", "The remaining notes are on the crystal's structure and ground state.", "The magnetic orders were compared without spin–orbit coupling, which is strong on Ir, and can change which is lowest.", "r²SCAN can choose the wrong magnetic order, or give one to a crystal that really has none."], "caution": "Some of these results are doubtful; see the notes after them.", "values": {"refractive_index_at_long_wavelengths": 2.72, "electronic_permittivity": 7.41, "refractive_index_at_589_nm": 3.66, "refractive_index_at_589_nm_by_polarisation": {"across c": 3.36, "along c": 4.19}, "birefringence_at_long_wavelengths": 0.134, "birefringence_at_589_nm": 0.949, "abbe_number": null, "onset_of_direct_absorption_at_1_per_μm_eV": 1.79, "onset_above_band_gap_eV": 0.09, "onset_of_direct_absorption_at_10_per_μm_eV": 1.98, "direct_absorption_at_589_nm_per_μm": 20, "efficiency_of_an_ideal_solar_cell_0.5_μm_thick_by_direct_absorption_percent": 25.4}, "structure": {"cell": {"a": 5.212, "c": 9.074}, "sites": [["Sc", "2c", "1/3", "2/3", 0.25], ["In", "2b", 0, 0, 0], ["Ir", "2d", "2/3", "1/3", 0.25], ["O", "12i", 0.0226, 0.3613, 0.6321]], "relaxed_in": "r²SCAN", "starting_structure": "a calculated one from the Alexandria database"}, "ground_state": {"method": "r²SCAN", "program": "dft", "energy_above_hull_meV_per_atom": 67, "magnetic_order": "antiferromagnetic", "kind_of_order_is_decided_in_this_method": false}, "notes_on_the_results": {"notes": ["Every transition is moved up by 1.10 eV, which makes the least direct gap 1.77 eV, as in HSE06. The band gap in HSE06 is 1.70 eV, and without phonons nothing is absorbed between the two.", "The transition across r²SCAN's least direct gap is forbidden or nearly so: its Kane energy 2|p|²/m is under 0.01 eV. No transition at that point up to 3.0 eV higher has a mean Kane energy of 1 eV.", "Some polarisation reaches 1 per μm at 1.77 eV, and at 1.85 eV all of them do, a spread of 0.08 eV. By axis, it is first reached at 1.78 eV across c and 1.82 eV along c.", "Up to 9 eV, the mean ε₂, smoothed by 0.1 eV, has peaks of 10 at 2.3 eV, 5.9 at 3.4 eV and 6.0 at 7.5 eV.", "Light of 589 nm lies above the direct gap, so the index there is the real part of a complex one, which we haven't tested and which can change fast with the wavelength. The mean index doesn't rise from 656 nm to 486, where it is 3.68 and 2.41, so it has no Abbe number.", "Sunlight (AM1.5G) offers 22.5 mA/cm² above the band gap of 1.70 eV, of which a film 500 nm thick on a mirror, with no reflection at its front, absorbs 19.7 by direct transitions. With only the radiative loss of a perfect absorber with that gap, a film's efficiency would be 25.4%. That is as uncertain as the absorption near the edge.", "The shift exceeds the gap that it corrects, so the strength of the absorption near the edge is uncertain. Where that absorption is strong, the index is uncertain too, even at long wavelengths. In a magnet one shift for all transitions is crude, and those within an ion's own shell, which colour many such crystals, are missing. Its magnetic order, with its orbitals, has less symmetry than the given structure, and so adds to any difference between polarisations. Domains, or warmth, would average that part out. If p, d or f levels of Ir form a band edge, spin–orbit coupling mixes them, which can brighten a weak or forbidden transition, though not one that parity forbids, and can shrink the spread between polarisations.", "The order of its spins splits polarisations that the given structure makes alike, so the spread of the onsets is unsure, and the birefringence may owe something to that order.", "HSE06 can hold up moments and open a false gap in a compound of a 4d or 5d metal that is really a metal, as many ruthenates and molybdates are.", "The remaining notes are on the crystal's structure and ground state.", "The magnetic order is undecided, since the states that were compared may fill their orbitals differently.", "Without a U, the gap in r²SCAN of a compound with moments on an open d shell can be several times too narrow."]}, "run_times": {"this_property": ["HSE06 single point with band energies (36 atoms, 16 k-points, bands at 5 k-points, spin-polarised): 88 s on 16 vCPUs (AMD EPYC).", "r²SCAN single point with independent-particle optics (36 atoms, 90 k-points, 45-point k-mesh for the optics, 291 bands, k·p interpolation between the k-points, spin-polarised): 2.0 min on 16 vCPUs (AMD EPYC).", "r²SCAN single point with independent-particle optics (36 atoms, 90 k-points, 1 k-point for the optics, 85 empty bands, spin-polarised): 50 s on 16 vCPUs (AMD EPYC).", "Together these used 69 vCPU-minutes."]}}